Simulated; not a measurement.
{"formula": "Ca2InVO6", "space_group": "P2_1/c", "property": "lattice thermal conductivity", "of": {"temperature_K": 300}, "method": {"name": "the phonons' Boltzmann equation with three-phonon, four-phonon and isotope scattering, and wave-like tunnelling between branches, on forces from r²SCAN", "program": "The DFT code, phono3py 4.13 and FourPhonon 1.3, with our own scripts for the force constants", "known_error": "In our test of r²SCAN near 300 K on 7 crystals with such strongly damped phonons, it was typically a factor of 1.4 from the measured value, and mostly too low."}, "notes": ["The crystal is taken as perfectly ordered, and any mixing of its elements on one kind of site, as in a solid solution, would usually lower the conductivity, and greatly if their masses differ widely.", "The conductivity is a mean over directions, for the perfect lattice as it is at 0 K, whether or not that survives to this temperature.", "The force constants were fitted to the forces in 70 randomly displaced supercells, with Born charges found by perturbation theory with r²SCAN.", "The strongest bonds set the cubic forces' share, which says little of a loosely held atom.", "The carriers' medians are weighted by the heat that each mode carries, and that of the free path needn't be the product of the other two. These medians follow whichever modes still carry the heat, so more scattering can raise them.", "Branches are counted from the lowest at each wavevector.", "The phonons' mesh has 315 wavevectors, and a listed mode's share of the heat is that of all its equivalent wavevectors together. The modes nearest Γ also stand for the longer waves that the mesh misses, so their shares, and those of the lowest frequencies, depend on the mesh.", "Tunnelling between branches is in the conductivity, and is left out of the shares of the heat and of the medians.", "An element's sites are numbered in the order in which the structure lists them.", "Wavevectors q are in the reciprocal axes of the conventional cell.", "The remaining notes are on the crystal's structure and ground state.", "In our tests on thirteen oxides of pentavalent V, the gap in r²SCAN was from 13% narrower than the measured one to 30% wider, and more often wider."], "caution": "Some of these results are doubtful; see the notes after them.", "structure": {"cell": {"a": 5.404, "b": 5.593, "c": 9.45, "beta": 125.08}, "sites": [["Ca", "4e", 0.2346, 0.0553, 0.7485], ["In", "2a", 0, 0, 0], ["V", "2d", 0.5, 0, 0.5], ["O", "4e", 0.172, 0.1861, 0.4534], ["O", "4e", 0.2641, 0.7207, 0.446], ["O", "4e", 0.3634, 0.0323, 0.2677]], "relaxed_in": "r²SCAN", "starting_structure": "a guess, made by putting other elements into a known structure and scaling its cell"}, "values": {"conductivity_W_per_m_K": 3.4, "conductivity_by_axis_W_per_m_K": {"a": 3.4, "b": 3.2, "c": 3.6}, "principal_conductivities_W_per_m_K": [3.2, 3.4, 3.6], "isotopically_pure_conductivity_W_per_m_K": 3.4, "conductivity_in_100_nm_grains_W_per_m_K": 2.8, "conductivity_by_axis_within_one_100_nm_grain_W_per_m_K": {"a": 2.8, "b": 2.7, "c": 2.9}, "frequency_below_which_heat_is_carried_in_100_nm_grains_cm-1": {"50%": 85, "90%": 250}, "percent_of_heat_by_the_lowest_three_branches_in_100_nm_grains": 61, "lattice_thermal_diffusivity_mm2_per_s": 1.2, "isochoric_heat_capacity_MJ_per_m3_K": 2.82, "heat_carriers": {"median_free_path_nm": 21, "median_speed_km_per_s": 3.5, "median_lifetime_ps": 4.3, "percent_of_heat_capacity_that_carries_half_the_heat": 0.45}, "frequency_below_which_heat_is_carried_cm-1": {"50%": 69, "90%": 218}, "percent_of_heat_by_frequency_cm-1": {"0 to 50": 23, "50 to 100": 46, "100 to 150": 11, "150 to 200": 8, "200 to 250": 4, "250 to 300": 2, "300 to 350": 2, "over 350": 4}, "percent_of_heat_by_branch": {"1": 22, "2": 22, "3": 25, "4": 2, "5": 2, "6": 2, "7 to 60": 25}, "modes_that_carry_the_most_heat": [{"branch": 3, "at": "q = (1/9, 0, −1/45)", "equivalent_wavevectors": 2, "frequency_cm-1": 58, "speed_km_per_s": 7.1, "lifetime_ps": 11, "percent_of_heat": 4.1}, {"branch": 3, "at": "q = (1/9, 0, −2/9)", "equivalent_wavevectors": 2, "frequency_cm-1": 60, "speed_km_per_s": 7.0, "lifetime_ps": 11, "percent_of_heat": 3.9}, {"branch": 3, "at": "q = (0, 0, 1/5)", "equivalent_wavevectors": 2, "frequency_cm-1": 67, "speed_km_per_s": 7.5, "lifetime_ps": 8.1, "percent_of_heat": 3.5}, {"branch": 3, "at": "q = (0, 1/7, 0)", "equivalent_wavevectors": 2, "frequency_cm-1": 64, "speed_km_per_s": 7.1, "lifetime_ps": 8.0, "percent_of_heat": 3.5}, {"branch": 1, "at": "q = (0, 0, 1/5)", "equivalent_wavevectors": 2, "frequency_cm-1": 34, "speed_km_per_s": 3.8, "lifetime_ps": 26, "percent_of_heat": 2.9}, {"branch": 3, "at": "q = (1/9, 1/7, −1/45)", "equivalent_wavevectors": 4, "frequency_cm-1": 85, "speed_km_per_s": 6.7, "lifetime_ps": 4.6, "percent_of_heat": 2.8}, {"branch": 3, "at": "q = (0, 1/7, 1/5)", "equivalent_wavevectors": 4, "frequency_cm-1": 91, "speed_km_per_s": 6.5, "lifetime_ps": 4.2, "percent_of_heat": 2.4}, {"branch": 2, "at": "q = (1/9, 0, −1/45)", "equivalent_wavevectors": 2, "frequency_cm-1": 34, "speed_km_per_s": 4.2, "lifetime_ps": 19, "percent_of_heat": 2.4}], "heat_capacity_weighted_anharmonic_linewidth_percent_of_frequency": 4.4, "cubic_forces_at_classical_thermal_displacements_percent_of_harmonic": 16, "four_phonon_percent_of_heat_carrying_phonons_scattering": 10, "tunnelling_percent_of_conductivity": 25}, "ground_state": {"method": "r²SCAN", "program": "dft", "energy_above_hull_meV_per_atom": 89, "magnetic_order": "none"}, "notes_on_the_results": {"notes": ["The direction of the lowest principal value lies along b.", "The conductivity would be 9% higher without four-phonon scattering, and unchanged in the relaxation-time approximation.", "Our own correction for the longest sound waves, which phono3py's mesh samples poorly, gives 14% of the conductivity.", "The grains' walls are taken to scatter every phonon. The conductivity in grains includes 0.84 W/(m K) of tunnelling, which was calculated again with the walls' scattering added to the modes' widths. The values by axis within one grain include tunnelling.", "Tunnelling isn't calculated again for the mean values without four-phonon scattering and with one isotope of each element, but is held at 0.84 W/(m K).", "By the fitted force constants, the lowest optical mode at Γ is 100 cm⁻¹, with 46% of its kinetic energy on In, 22% on O (12% on O2), 19% on Ca and 13% on V; and the lowest mode of the waves that double the cell, at q = (0, 0, 1/2), is 74 cm⁻¹, moving the atoms mostly along a, with 40% of its kinetic energy on In, 25% on O, 23% on Ca and 13% on V. A mode can be low because its atoms are heavy, so these shares needn't show which atom is held most loosely.", "At 300 K its phonons are strongly damped. Heat then also shifts their frequencies, which is left out, and can change the value by a third or more.", "A separate calculation of its harmonic spectrum, by frozen waves, found no imaginary mode at its own wavevectors."]}, "run_times": {"this_property": ["Drawing of randomly displaced supercells: 2 s on 4 vCPUs (AMD EPYC).", "r²SCAN single point, 68 runs: from 7 s (80 atoms, 4 k-points) to 21 s (100 atoms, 6 k-points) on 16 vCPUs (AMD EPYC), summing to 15 min.", "r²SCAN single point, 6 runs (60 atoms, 6 k-points): 19 to 22 s each on 4 vCPUs (AMD EPYC), summing to 2.1 min.", "r²SCAN DFPT permittivity and Born charges with their ground state (20 atoms, 72 k-points, further k-points of its own for the field's response): 25 s on 16 vCPUs (AMD EPYC).", "phono3py and FourPhonon, phonon Boltzmann transport with three-phonon scattering and randomly sampled four-phonon processes, after a fit of force constants to given forces (20 atoms, 315 three-phonon q-points): 5.9 min on 16 vCPUs (AMD EPYC).", "Together these used 5.7 vCPU-hours."]}}